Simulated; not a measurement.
{"formula": "Sc6CoZn5", "space_group": "Cmmm", "property": "plasma frequency and Fermi velocity", "method": {"name": "r²SCAN", "program": "The DFT code and BoltzTraP2 26.3.1", "known_error": "In our tests on 28 metals, its plasma frequencies missed the measured ones by 13% in the median and were mostly too high, most of all in the magnets Fe and FeSn, at 1.7 and 2.6 times the measured."}, "notes": ["BoltzTraP2 interpolated the bands from 4319 irreducible k-points. The sums over the Fermi surface are at 300 K, without spin–orbit coupling. The plasma frequency is Drude's, unscreened. All electrons are taken to have one mean free path λ, which isn't calculated. Correlations that make electrons heavier are left out.", "These are the figures of the magnetic order that is given, and can change much with that order.", "The remaining notes are on the crystal's structure and ground state.", "r²SCAN puts the magnetic metals Cr, Fe and Co too low in energy beside many of their compounds, so one that has been made can seem unstable, most of all where that element is among its competing phases.", "r²SCAN can give a metal moments that are too large, or that the real one lacks, and can choose the wrong order."], "structure": {"cell": {"a": 4.656, "b": 13.963, "c": 6.652}, "sites": [["Sc", "4k", 0, 0, 0.2401], ["Sc", "8n", 0, 0.3376, 0.244], ["Co", "2b", 0.5, 0, 0], ["Zn", "2c", 0.5, 0, 0.5], ["Zn", "4i", 0, 0.1679, 0], ["Zn", "4j", 0, 0.168, 0.5]], "relaxed_in": "r²SCAN", "starting_structure": "a calculated one from the Alexandria database"}, "values": {"plasma_frequency_eV": 3.3, "rms_fermi_velocity_1e5_m_per_s": 3.41, "resistivity_times_mean_free_path_1e-16_ohm_m2": 16.4, "lowest_plasma_frequency_eV": 2.5, "highest_plasma_frequency_eV": 3.84, "resistivity_times_mean_free_path_along_best_axis_1e-16_ohm_m2": 12.2, "resistivity_times_mean_free_path_along_worst_axis_1e-16_ohm_m2": 28.2}, "ground_state": {"method": "r²SCAN", "program": "dft", "energy_above_hull_meV_per_atom": 7, "magnetic_order": "antiferromagnetic"}, "notes_on_the_results": {"notes": ["The plasma frequency is 3.84 eV along a, 3.43 along b and 2.50 along c, with a root mean square of 3.30. On their own k-mesh, these sums have 0.65 states per eV and atom at the Fermi level.", "The resistivity times λ is 12.2 × 10⁻¹⁶ Ω m² along a, 15.2 along b and 28.2 along c, with a harmonic mean of 16.4."]}, "run_times": {"this_property": ["r²SCAN single point with band energies, 22 runs (24 atoms, 216 k-points, spin-polarised): from 54 s (bands at 40 k-points) to 3.4 min (bands at 320 k-points) on 16 vCPUs (AMD EPYC), summing to 55 min.", "BoltzTraP2, band interpolation and Boltzmann transport, 5 runs (24 atoms): from 3 s (22 bands, 40 irreducible k-points) to 15 s (24 bands, 1,540 irreducible k-points) on 4 vCPUs (AMD EPYC), summing to 30 s.", "BoltzTraP2, band interpolation and Boltzmann transport (24 atoms, 24 bands, 4,319 irreducible k-points): 77 s on 32 vCPUs (AMD EPYC).", "Together these used 15 vCPU-hours."]}}